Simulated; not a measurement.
{"formula": "HgCdTe2", "space_group": "Cm", "property": "effective masses", "method": {"name": "r²SCAN+rVV10 without spin–orbit coupling or phonons, as the bare bands' conductivity masses, averaged over each edge's carriers at 300 K", "program": "The DFT code and BoltzTraP2 26.3.1"}, "notes": ["A carrier's mass is the harmonic mean over directions.", "The distance to the next band is the least at one k-point, among the states within 0.1 eV of the edge.", "A density-of-states mass gives the effective density of states at 300 K, and can lie under the conductivity mass where a band isn't parabolic.", "Spin–orbit coupling on its heavy atoms can change the masses markedly.", "The remaining notes are on the crystal's structure and ground state.", "The ground state's two gaps alone don't show whether spin–orbit coupling has inverted the bands.", "With spin–orbit coupling a gap in r²SCAN+rVV10 is usually too narrow, unless the bands are inverted, so it needn't be nearer the real one than the gap without."], "caution": "Some of these results are doubtful; see the notes after them.", "structure": {"cell": {"a": 15.299, "b": 4.614, "c": 7.979, "beta": 100.05}, "sites": [["Hg", "2a", 0, 0, 0], ["Hg", "2a", 0.25, 0, 0.7497], ["Cd", "2a", 0.5001, 0, 0.4996], ["Cd", "2a", 0.7501, 0, 0.2491], ["Te", "2a", 0.1878, 0, 0.0629], ["Te", "2a", 0.4376, 0, 0.812], ["Te", "2a", 0.6872, 0, 0.5613], ["Te", "2a", 0.9374, 0, 0.3134]], "relaxed_in": "r²SCAN+rVV10", "starting_structure": "a calculated one from the Alexandria database"}, "values": {"electron_mass_mₑ": 0.04, "electron_masses_by_direction_mₑ": {"along b": 0.039, "at 7° from c": 0.04, "at 7° from the normal to the bc plane": 0.04}, "electron_density_of_states_mass_mₑ": 0.034, "effective_density_of_conduction_states_at_300_K_per_cm3": 1.6e+17, "conduction_bottom_at": "Γ", "distance_to_the_next_conduction_band_eV": 1.04, "hole_mass_mₑ": 0.54, "hole_masses_by_direction_mₑ": {"along b": 0.49, "at 7° from the normal to the ab plane": 0.54, "at 7° from a": 0.59}, "hole_density_of_states_mass_mₑ": 1.3, "effective_density_of_valence_states_at_300_K_per_cm3": 3.7e+19, "valence_top_at": "Γ", "distance_to_the_next_valence_band_eV": 0.0}, "ground_state": {"method": "r²SCAN+rVV10", "program": "dft", "energy_above_hull_meV_per_atom": 5, "magnetic_order": "none"}, "notes_on_the_results": {"notes": ["Spin–orbit coupling may invert these bands, which would make these masses false.", "The remaining notes are on the crystal's structure and ground state.", "In r²SCAN+rVV10, a gap as narrow as this crystal's is often half the real one, or less."], "on_the_method": {"known_error": "Spin–orbit coupling takes much of this crystal's gap, so these masses can be far off, which our tests don't cover."}}, "run_times": {"this_property": ["r²SCAN+rVV10 single point with band energies, 6 runs (8 atoms, 80 k-points): from 11 s (bands at 60 k-points) to 23 s (bands at 320 k-points) on 16 vCPUs (AMD EPYC), summing to 1.7 min.", "BoltzTraP2, band interpolation and Boltzmann transport (8 atoms, 5 bands, 664 irreducible k-points): 35 s on 4 vCPUs (AMD EPYC).", "Together these used 30 vCPU-minutes."]}}